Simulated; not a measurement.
{"series": "Ions by the loss of NEtMe from B(NEtMe)X2, in the gas", "what_changes": "the ligand X", "about": "These values are gathered from the members' own records, and the series may have further members that aren't given here. A pair of members is compared in the methods that have both. The methods disagree on it if two put it in opposite orders, each by more than any stated margin, and it's otherwise too close to tell if one is within that margin. Signs are counted likewise. A percentage is null where the mean size is within the margin. Agreement between methods doesn't show that they're right.", "quantities": [{"quantity": "the threshold at 0 K of dissociative attachment, with the electron on what is lost, in eV", "methods_and_checks": ["A threshold is the least energy that an electron has to bring for the parts at rest, with no barrier or resonance calculated, and a negative one means that the step gives out energy. Single points in PySCF, in a triple-zeta basis with diffuse functions (quadruple zeta for CCSD(T)), on ωB97X-D3(BJ) structures, with a shared spin–orbit shift and, unless the value is vertical, zero-point energy. A member may never have been made. Each ion has the lowest form that any start reached. Other isomers weren't searched for, and may lie lower. Thresholds of attachment aren't checked against measurements."], "members": [{"member": "e⁻ + BH2(NEtMe) → BH2 + NEtMe⁻ (X = H)", "ωB97M-V": 5.08, "PBE0-D3(BJ)": 4.98, "r²SCAN-D4": 4.77, "B2GP-PLYP-D3(BJ)": 4.98, "CCSD(T)": 5.01}, {"member": "e⁻ + BMe2(NEtMe) → BMe2 + NEtMe⁻ (X = Me)", "ωB97M-V": 4.72, "PBE0-D3(BJ)": 4.56, "r²SCAN-D4": 4.34, "B2GP-PLYP-D3(BJ)": 4.64, "CCSD(T)": 4.69}, {"member": "e⁻ + BCl2(NEtMe) → BCl2 + NEtMe⁻ (X = Cl)", "ωB97M-V": 4.83, "PBE0-D3(BJ)": 4.67, "r²SCAN-D4": 4.42, "B2GP-PLYP-D3(BJ)": 4.75, "CCSD(T)": 4.76}], "agreement": {"margin": 0.05, "all methods": {"on_each_member's_sign": {"agree": 3, "disagree": 0}, "on_each_pair's_order": {"agree": 3, "disagree": 0}}, "PBE0-D3(BJ) against ωB97M-V": {"on_each_member's_sign": {"agree": 3, "disagree": 0}, "on_each_pair's_order": {"agree": 3, "disagree": 0}, "mean_difference": -0.14, "mean_absolute_difference_as_percent_of_the_mean_size": 2.9, "mean_absolute_difference_in_changes_between_members_as_percent_of_their_mean_size": 16.7}, "r²SCAN-D4 against ωB97M-V": {"on_each_member's_sign": {"agree": 3, "disagree": 0}, "on_each_pair's_order": {"agree": 3, "disagree": 0}, "mean_difference": -0.367, "mean_absolute_difference_as_percent_of_the_mean_size": 7.5, "mean_absolute_difference_in_changes_between_members_as_percent_of_their_mean_size": 27.8}, "B2GP-PLYP-D3(BJ) against ωB97M-V": {"on_each_member's_sign": {"agree": 3, "disagree": 0}, "on_each_pair's_order": {"agree": 3, "disagree": 0}, "mean_difference": -0.0867, "mean_absolute_difference_as_percent_of_the_mean_size": 1.8, "mean_absolute_difference_in_changes_between_members_as_percent_of_their_mean_size": 5.6}, "CCSD(T) against ωB97M-V": {"on_each_member's_sign": {"agree": 3, "disagree": 0}, "on_each_pair's_order": {"agree": 3, "disagree": 0}, "mean_difference": -0.0567, "mean_absolute_difference_as_percent_of_the_mean_size": 1.2, "mean_absolute_difference_in_changes_between_members_as_percent_of_their_mean_size": 11.1}}}, {"quantity": "the threshold at 0 K of dissociative ionisation, in eV", "methods_and_checks": ["A threshold is the least energy that an electron has to bring for the parts at rest, with no barrier or resonance calculated, and a negative one means that the step gives out energy. Single points in PySCF, in a triple-zeta basis with diffuse functions (quadruple zeta for CCSD(T)), on ωB97X-D3(BJ) structures, with a shared spin–orbit shift and, unless the value is vertical, zero-point energy. A member may never have been made. Each ion has the lowest form that any start reached. Other isomers weren't searched for, and may lie lower. The check that follows covers only the members that are marked as within it. On 16 measured thresholds of dissociative ionisation (of halomethanes, three hydrides and three carbonyls), ωB97M-V is off by a mean of 0.25 eV (2.1%), which passes the limit of 3% that was set beforehand, as do its trends."], "members": [{"member": "e⁻ + BH2(NEtMe) → BH2⁺ + NEtMe + 2 e⁻ (X = H)", "ωB97M-V": 13.81, "PBE0-D3(BJ)": 13.9, "r²SCAN-D4": 13.82, "B2GP-PLYP-D3(BJ)": 13.76, "CCSD(T)": 13.85}, {"member": "e⁻ + BMe2(NEtMe) → BMe2⁺ + NEtMe + 2 e⁻ (X = Me)", "ωB97M-V": 11.16, "PBE0-D3(BJ)": 11.13, "r²SCAN-D4": 10.96, "B2GP-PLYP-D3(BJ)": 11.2, "CCSD(T)": 11.39}, {"member": "e⁻ + BCl2(NEtMe) → BCl2⁺ + NEtMe + 2 e⁻ (X = Cl)", "ωB97M-V": 12.6, "PBE0-D3(BJ)": 12.6, "r²SCAN-D4": 12.41, "B2GP-PLYP-D3(BJ)": 12.62, "CCSD(T)": 12.73}], "agreement": {"margin": 0.05, "all methods": {"on_each_member's_sign": {"agree": 3, "disagree": 0}, "on_each_pair's_order": {"agree": 3, "disagree": 0}}, "PBE0-D3(BJ) against ωB97M-V": {"on_each_member's_sign": {"agree": 3, "disagree": 0}, "on_each_pair's_order": {"agree": 3, "disagree": 0}, "mean_difference": 0.02, "mean_absolute_difference_as_percent_of_the_mean_size": 0.3, "mean_absolute_difference_in_changes_between_members_as_percent_of_their_mean_size": 4.5}, "r²SCAN-D4 against ωB97M-V": {"on_each_member's_sign": {"agree": 3, "disagree": 0}, "on_each_pair's_order": {"agree": 3, "disagree": 0}, "mean_difference": -0.127, "mean_absolute_difference_as_percent_of_the_mean_size": 1.1, "mean_absolute_difference_in_changes_between_members_as_percent_of_their_mean_size": 7.9}, "B2GP-PLYP-D3(BJ) against ωB97M-V": {"on_each_member's_sign": {"agree": 3, "disagree": 0}, "on_each_pair's_order": {"agree": 3, "disagree": 0}, "mean_difference": 0.00333, "mean_absolute_difference_as_percent_of_the_mean_size": 0.3, "mean_absolute_difference_in_changes_between_members_as_percent_of_their_mean_size": 3.4}, "CCSD(T) against ωB97M-V": {"on_each_member's_sign": {"agree": 3, "disagree": 0}, "on_each_pair's_order": {"agree": 3, "disagree": 0}, "mean_difference": 0.133, "mean_absolute_difference_as_percent_of_the_mean_size": 1.1, "mean_absolute_difference_in_changes_between_members_as_percent_of_their_mean_size": 7.2}}}, {"quantity": "the threshold at 0 K of dissociative attachment, with the electron on what remains, in eV", "methods_and_checks": ["A threshold is the least energy that an electron has to bring for the parts at rest, with no barrier or resonance calculated, and a negative one means that the step gives out energy. Single points in PySCF, in a triple-zeta basis with diffuse functions (quadruple zeta for CCSD(T)), on ωB97X-D3(BJ) structures, with a shared spin–orbit shift and, unless the value is vertical, zero-point energy. A member may never have been made. Each ion has the lowest form that any start reached. Other isomers weren't searched for, and may lie lower. Thresholds of attachment aren't checked against measurements."], "members": [{"member": "e⁻ + BH2(NEtMe) → BH2⁻ + NEtMe (X = H)", "note": "The singlet of BH2⁻ lies too close to its triplet to be sure of its spin.", "ωB97M-V": 5.38, "PBE0-D3(BJ)": 5.07, "r²SCAN-D4": 4.79, "B2GP-PLYP-D3(BJ)": 5.41, "CCSD(T)": 5.38}, {"member": "e⁻ + BMe2(NEtMe) → BMe2⁻ + NEtMe (X = Me)", "ωB97M-V": 5.23, "PBE0-D3(BJ)": 5.17, "r²SCAN-D4": 5.0, "B2GP-PLYP-D3(BJ)": 5.25, "CCSD(T)": 5.16}, {"member": "e⁻ + BCl2(NEtMe) → BCl2⁻ + NEtMe (X = Cl)", "ωB97M-V": 3.97, "PBE0-D3(BJ)": 3.99, "r²SCAN-D4": 3.84, "B2GP-PLYP-D3(BJ)": 4.09, "CCSD(T)": 3.96}], "agreement": {"margin": 0.05, "all methods": {"on_each_member's_sign": {"agree": 3, "disagree": 0}, "on_each_pair's_order": {"agree": 2, "disagree": 1}}, "PBE0-D3(BJ) against ωB97M-V": {"on_each_member's_sign": {"agree": 3, "disagree": 0}, "on_each_pair's_order": {"agree": 2, "disagree": 1}, "mean_difference": -0.117, "mean_absolute_difference_as_percent_of_the_mean_size": 2.7, "mean_absolute_difference_in_changes_between_members_as_percent_of_their_mean_size": 23.4}, "r²SCAN-D4 against ωB97M-V": {"on_each_member's_sign": {"agree": 3, "disagree": 0}, "on_each_pair's_order": {"agree": 2, "disagree": 1}, "mean_difference": -0.317, "mean_absolute_difference_as_percent_of_the_mean_size": 6.5, "mean_absolute_difference_in_changes_between_members_as_percent_of_their_mean_size": 32.6}, "B2GP-PLYP-D3(BJ) against ωB97M-V": {"on_each_member's_sign": {"agree": 3, "disagree": 0}, "on_each_pair's_order": {"agree": 3, "disagree": 0}, "mean_difference": 0.0567, "mean_absolute_difference_as_percent_of_the_mean_size": 1.2, "mean_absolute_difference_in_changes_between_members_as_percent_of_their_mean_size": 7.1}, "CCSD(T) against ωB97M-V": {"on_each_member's_sign": {"agree": 3, "disagree": 0}, "on_each_pair's_order": {"agree": 3, "disagree": 0}, "mean_difference": -0.0267, "mean_absolute_difference_as_percent_of_the_mean_size": 0.5, "mean_absolute_difference_in_changes_between_members_as_percent_of_their_mean_size": 5.0}}}]}